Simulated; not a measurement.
{"formula": "Rb2MgI2Cl2", "space_group": "I4/mmm", "property": "refractive index and optical absorption", "method": {"name": "r²SCAN+rVV10 by independent particles, moved to HSE06's gap, without excitons, local fields, phonons or spin–orbit coupling", "program": "dft", "known_error": "In our tests on 54 crystals with direct gaps over 1.2 eV, it missed the refractive index measured below the gap by 3% on average, while Abbe numbers were about a quarter too high, and absorption near the edge was often only half the measured."}, "notes": ["If p, d or f levels of I form a band edge, spin–orbit coupling mixes them, which can shrink the spread between polarisations.", "The onsets rest on HSE06's gap, which is too narrow in such halides, and leave out excitons, which lower a real edge and so take back part of that error. In our tests on five, that gap lay from 1.5 eV under the measured edge of absorption to 0.3 above it.", "The remaining notes are on the crystal's structure and ground state.", "The gap of a halide in r²SCAN+rVV10 is typically 25 to 35% too narrow, by our tests.", "With spin–orbit coupling a gap in r²SCAN+rVV10 is usually too narrow, so it needn't be nearer the real one than the gap without."], "caution": "Some of these results are doubtful; see the notes after them.", "structure": {"cell": {"a": 5.091, "c": 17.824}, "sites": [["Rb", "4e", 0, 0, 0.3701], ["Mg", "2a", 0, 0, 0], ["I", "4e", 0, 0, 0.1637], ["Cl", "4c", 0, 0.5, 0]], "relaxed_in": "r²SCAN+rVV10", "starting_structure": "a calculated one from the Alexandria database"}, "values": {"refractive_index_at_long_wavelengths": 1.79, "electronic_permittivity": 3.19, "refractive_index_at_589_nm": 1.82, "refractive_index_at_589_nm_by_polarisation": {"across c": 1.8, "along c": 1.85}, "birefringence_at_long_wavelengths": 0.041, "birefringence_at_589_nm": 0.049, "abbe_number": 32, "onset_of_direct_absorption_at_1_per_μm_eV": 4.85, "onset_above_band_gap_eV": 0.2, "onset_of_direct_absorption_at_10_per_μm_eV": 6.07, "direct_absorption_at_589_nm_per_μm": 0, "efficiency_of_an_ideal_solar_cell_0.5_μm_thick_by_direct_absorption_percent": 0.0}, "ground_state": {"method": "r²SCAN+rVV10", "program": "dft", "energy_above_hull_meV_per_atom": 0, "magnetic_order": "none"}, "notes_on_the_results": {"notes": ["Every transition is moved up by 0.40 eV, which makes the least direct gap 4.65 eV, as in HSE06. That is also its band gap.", "The transition across r²SCAN+rVV10's least direct gap, at Γ, is allowed: its Kane energy 2|p|²/m is 1.26 eV, as a mean over polarisations (1.9 across c and 0.00 along c). That is summed over the 2 transitions within about 0.03 eV of the lowest.", "Some polarisation reaches 1 per μm at 4.77 eV, and at 4.86 eV all of them do, a spread of 0.09 eV. By axis, it is first reached at 4.77 eV across c and 4.86 eV along c.", "Up to 12 eV, the mean ε₂, smoothed by 0.1 eV, has peaks of 5.9 at 7.4 eV and 5.3 at 8.7 eV.", "Spin–orbit coupling, which is left out, narrows the least direct gap by 0.34 eV, and may move the onsets by as much."]}, "run_times": {"this_property": ["HSE06 single point with band energies (7 atoms, 32 k-points, bands at 2 k-points): 10 s on 16 vCPUs (Intel Xeon).", "r²SCAN+rVV10 single point with independent-particle optics (7 atoms, 64 k-points, 79 bands, k·p interpolation between the k-points): 34 s on 4 vCPUs (Intel Xeon).", "r²SCAN+rVV10 single point with independent-particle optics (7 atoms, 64 k-points, 1 k-point for the optics, 20 empty bands): 26 s on 4 vCPUs (Intel Xeon).", "Together these used 6.7 vCPU-minutes."]}}